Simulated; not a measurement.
{"formula": "CoSn", "space_group": "P6/mmm", "property": "a calculation that gave no result", "of": {"calculation": "the vibrations' shifts with pressure"}, "method": {"name": "the vibrations' shifts with pressure, for the crystal as relaxed in r²SCAN", "program": "dft"}, "notes": ["The remaining notes are on the crystal's structure and ground state.", "r²SCAN puts the magnetic metals Cr, Fe and Co too low in energy beside many of their compounds, so one that has been made can seem unstable, most of all where that element is among its competing phases. r²SCAN puts grey tin, the reference for Sn, about 0.1 eV per atom too far below white tin, the metal (against the real difference in Mehl et al., arXiv:2010.07168). So a metal's formation energy can be about 0.1 eV too high for each Sn atom, as our fit to measured intermetallics also finds, with a wide scatter. That changes its energy above the hull only where elemental Sn is a competing phase.", "r²SCAN can give a metal moments that are too large, or that the real one lacks, and can choose the wrong order."], "caution": "The crystal's structure or ground state is in some doubt; see the notes after the results.", "structure": {"cell": {"a": 5.256, "c": 4.291}, "sites": [["Co", "3f", 0.5, 0, 0], ["Sn", "1a", 0, 0, 0], ["Sn", "2d", "1/3", "2/3", 0.5]], "relaxed_in": "r²SCAN", "starting_structure": "a calculated one from the Materials Project"}, "ground_state": {"method": "r²SCAN", "program": "dft", "energy_above_hull_meV_per_atom": 52, "magnetic_order": "antiferromagnetic"}, "notes_on_the_results": {"notes": ["The force constants of the relaxed, squeezed and stretched cells couldn't all be had. The electrons settled in another magnetic state.", "The remaining notes are on the crystal's structure and ground state.", "A non-collinear magnetic order, of which none was calculated, is likely to be lower.", "In its magnetic order, a distortion strains the crystal by up to 1.7% and shifts atoms by up to 0.02 Å, which is averaged out in the structure that is given."]}, "run_times": {"this_calculation": ["r²SCAN relaxation in a fixed cell, 8 runs (12 atoms, 480 k-points, spin-polarised): from 24 s (1 step) to 40 s (3 steps) on 16 vCPUs (AMD EPYC), summing to 4.2 min.", "r²SCAN finite-difference Γ-point phonons with their ground state (12 atoms, 480 k-points, spin-polarised): 23 min on 16 vCPUs (AMD EPYC).", "Together these used 7.3 vCPU-hours."]}}